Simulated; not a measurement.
{"formula": "C13H13NO2S", "space_group": "P2_1", "property": "electric field gradients and quadrupole couplings", "method": {"name": "r²SCAN+rVV10", "program": "dft", "known_error": "In our tests on 74 crystals, 83 quadrupole couplings of various elements lay typically 10% from the measured ones, and within 25% four times in five, though small ones can be far off."}, "notes": ["The gradients are for atoms at rest. Vzz is the tensor's principal value of largest size. A coupling is the size of eQVzz/h, for the isotope's tabulated quadrupole moment Q (Stone, IAEA, INDC(NDS)-0833, 2021). A site's number counts its element's sites in the structure's order.", "Our tests had no ²H, and no ¹⁴N in a molecule. Where water or a CH₃, NH₃ or NH₄ group turns, a measured coupling is an average, and can be far smaller.", "The remaining notes are on the crystal's structure and ground state.", "In a crystal of molecules, the gap in r²SCAN+rVV10 was typically 35 to 45% narrower than by G₀W₀ in our tests."], "structure": {"cell": {"a": 5.416, "b": 7.932, "c": 13.321, "beta": 98.15}, "sites": [["C", "2a", -0.0116, 0, 0.4832], ["C", "2a", 0.0344, 0.5727, 0.951], ["C", "2a", 0.1017, 0.9374, 0.4031], ["C", "2a", 0.0979, 0.9765, 0.5824], ["C", "2a", 0.1995, 0.6696, 0.9074], ["C", "2a", 0.3245, 0.8896, 0.6049], ["C", "2a", 0.3317, 0.8521, 0.4248], ["C", "2a", 0.3556, 0.7042, 0.0781], ["C", "2a", 0.3827, 0.7451, 0.9803], ["C", "2a", 0.3821, 0.2591, 0.2708], ["C", "2a", 0.4408, 0.8283, 0.5261], ["C", "2a", 0.459, 0.7915, 0.3437], ["C", "2a", 0.4845, 0.2586, 0.827], ["H", "2a", 0.0096, 0.0257, 0.6446], ["H", "2a", 0.1241, 0.0018, 0.0849], ["H", "2a", 0.1057, 0.9078, 0.2626], ["H", "2a", 0.1867, 0.5669, 0.5336], ["H", "2a", 0.1879, 0.6874, 0.8263], ["H", "2a", 0.2158, 0.3003, 0.3019], ["H", "2a", 0.3409, 0.2563, 0.1886], ["H", "2a", 0.3713, 0.3653, 0.8461], ["H", "2a", 0.3549, 0.1581, 0.7973], ["H", "2a", 0.3607, 0.2297, 0.6348], ["H", "2a", 0.3835, 0.2612, 0.4598], ["H", "2a", 0.4362, 0.1334, 0.2995], ["H", "2a", 0.5292, 0.8285, 0.9626], ["O", "2a", 0.0104, 0.4597, 0.6925], ["O", "2a", 0.4158, 0.8739, 0.7051], ["N", "2a", 0.3676, 0.8129, 0.2502], ["S", "2a", 0.1021, 0.5737, 0.0806]], "relaxed_in": "r²SCAN+rVV10", "starting_structure": "a measured one from the Crystallography Open Database"}, "values": {"sites": {"C1": {"Vzz_1e21_V_per_m2": 2.36, "asymmetry": 0.14}, "C2": {"Vzz_1e21_V_per_m2": -2.28, "asymmetry": 0.34}, "C3": {"Vzz_1e21_V_per_m2": -3.2, "asymmetry": 0.12}, "C4": {"Vzz_1e21_V_per_m2": 2.48, "asymmetry": 0.27}, "C5": {"Vzz_1e21_V_per_m2": 2.23, "asymmetry": 0.16}, "C6": {"Vzz_1e21_V_per_m2": -3.1, "asymmetry": 0.38}, "C7": {"Vzz_1e21_V_per_m2": 1.57, "asymmetry": 0.26}, "C8": {"Vzz_1e21_V_per_m2": -2.15, "asymmetry": 0.39}, "C9": {"Vzz_1e21_V_per_m2": 1.99, "asymmetry": 0.05}, "C10": {"Vzz_1e21_V_per_m2": 4.52, "asymmetry": 0.1}, "C11": {"Vzz_1e21_V_per_m2": 1.99, "asymmetry": 0.11}, "C12": {"Vzz_1e21_V_per_m2": 3.68, "asymmetry": 0.14}, "C13": {"Vzz_1e21_V_per_m2": 2.34, "asymmetry": 0.62}, "H1": {"Vzz_1e21_V_per_m2": 2.85, "asymmetry": 0.05, "isotope": "2H", "quadrupole_coupling_size_MHz": 0.197, "highest_NQR_line_MHz": 0.15}, "H2": {"Vzz_1e21_V_per_m2": 2.96, "asymmetry": 0.08, "isotope": "2H", "quadrupole_coupling_size_MHz": 0.204, "highest_NQR_line_MHz": 0.158}, "H3": {"Vzz_1e21_V_per_m2": 2.21, "asymmetry": 0.25, "isotope": "2H", "quadrupole_coupling_size_MHz": 0.153, "highest_NQR_line_MHz": 0.124}, "H4": {"Vzz_1e21_V_per_m2": 2.87, "asymmetry": 0.07, "isotope": "2H", "quadrupole_coupling_size_MHz": 0.198, "highest_NQR_line_MHz": 0.152}, "H5": {"Vzz_1e21_V_per_m2": 2.89, "asymmetry": 0.06, "isotope": "2H", "quadrupole_coupling_size_MHz": 0.2, "highest_NQR_line_MHz": 0.152}, "H6": {"Vzz_1e21_V_per_m2": 2.7, "asymmetry": 0.08, "isotope": "2H", "quadrupole_coupling_size_MHz": 0.186, "highest_NQR_line_MHz": 0.143}, "H7": {"Vzz_1e21_V_per_m2": 2.78, "asymmetry": 0.09, "isotope": "2H", "quadrupole_coupling_size_MHz": 0.192, "highest_NQR_line_MHz": 0.149}, "H8": {"Vzz_1e21_V_per_m2": 2.61, "asymmetry": 0.05, "isotope": "2H", "quadrupole_coupling_size_MHz": 0.181, "highest_NQR_line_MHz": 0.137}, "H9": {"Vzz_1e21_V_per_m2": 2.61, "asymmetry": 0.07, "isotope": "2H", "quadrupole_coupling_size_MHz": 0.18, "highest_NQR_line_MHz": 0.138}, "H10": {"Vzz_1e21_V_per_m2": 2.63, "asymmetry": 0.07, "isotope": "2H", "quadrupole_coupling_size_MHz": 0.182, "highest_NQR_line_MHz": 0.139}, "H11": {"Vzz_1e21_V_per_m2": 2.85, "asymmetry": 0.1, "isotope": "2H", "quadrupole_coupling_size_MHz": 0.197, "highest_NQR_line_MHz": 0.153}, "H12": {"Vzz_1e21_V_per_m2": 2.7, "asymmetry": 0.09, "isotope": "2H", "quadrupole_coupling_size_MHz": 0.186, "highest_NQR_line_MHz": 0.144}, "H13": {"Vzz_1e21_V_per_m2": 2.88, "asymmetry": 0.07, "isotope": "2H", "quadrupole_coupling_size_MHz": 0.199, "highest_NQR_line_MHz": 0.153}, "O1": {"Vzz_1e21_V_per_m2": 13.6, "asymmetry": 0.49, "isotope": "17O", "quadrupole_coupling_size_MHz": 8.43, "highest_NQR_line_MHz": 2.42}, "O2": {"Vzz_1e21_V_per_m2": 17.4, "asymmetry": 0.79, "isotope": "17O", "quadrupole_coupling_size_MHz": 10.8, "highest_NQR_line_MHz": 2.95}, "N": {"Vzz_1e21_V_per_m2": -7.38, "asymmetry": 0.04, "Vzz_axis": "at 51° to its shortest bond (to C)", "isotope": "14N", "quadrupole_coupling_size_MHz": 3.65, "highest_NQR_line_MHz": 2.77}, "S": {"Vzz_1e21_V_per_m2": 15.7, "asymmetry": 0.47, "isotope": "33S", "quadrupole_coupling_size_MHz": 26.3, "highest_NQR_line_MHz": 13.6}}}, "ground_state": {"method": "r²SCAN+rVV10", "program": "dft", "energy_above_hull_meV_per_atom": 223, "magnetic_order": "none"}, "notes_on_the_results": {"notes": ["Among the atoms of N, Vzz lies along 2 different directions.", "By Löwdin's projections, N's p orbital along the axis of Vzz holds 1.53 electrons, and the two across it 1.19 each on average. These counts move charge from anions to cations, so they compare only between sites with like neighbours, and to about 0.03 electron. In our tests such counts followed large changes of a gradient, but not always those of about 10%.", "The remaining notes are on the crystal's structure and ground state.", "Its volume ends 8% smaller than in the measured structure from which it began. The calculation leaves out thermal and zero-point expansion."]}, "run_times": {"this_property": ["r²SCAN+rVV10 single point with electric field gradients (60 atoms, 72 k-points): 14 s on 16 vCPUs (AMD EPYC).", "r²SCAN+rVV10 single point (60 atoms, 72 k-points): 22 s on 16 vCPUs (AMD EPYC).", "Together these used 9.6 vCPU-minutes."]}}